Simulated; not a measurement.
{"formula": "Pd2Cu2Zn7", "space_group": "Imm2", "property": "relaxed structure and formation energy", "method": {"name": "r²SCAN", "program": "dft", "known_error": "On alloys and other crystals with few anions or none in our tests, it missed measured formation enthalpies by 0.05 eV per atom and volumes by 1.5% on average. Its competing phases and elements may have used any of our builds. Put on one zero, their energies agreed within 0.13 meV per atom in nine of ten, but about one magnetic run in fifty ended in another state."}, "notes": ["DFT took every step of the relaxation. No distortion of lower symmetry was looked for, except any that an order of spins or orbitals brings, so the crystal may be unstable against one.", "The hull is built from a list of measured and predicted phases of these elements, in the same method. Most of those were relaxed by a learned potential and then loosely by DFT, which in a few left the potential's cell as it was.", "In our tests the cohesive energies of 22 transition metals missed by 0.4 eV per atom on average, and a compound carries its elements' errors in proportion.", "The states at the Fermi level are averaged over about 0.1 eV.", "A label such as Cu1 counts that element's sites, in the structure's order.", "The formation energy is relative to fcc Pd (ferromagnetic in r²SCAN, unlike the real metal; the moments lower that metal by about 10 meV per Pd atom), fcc Cu and hcp Zn.", "Our list of phases has no other structure of this formula, so none was compared."], "caution": "Some of these results are doubtful; see the notes after them.", "values": {"formation_energy_eV_per_atom": -0.243, "energy_above_hull_meV_per_atom": 58, "cohesive_energy_eV_per_atom": 2.63, "band_gap_eV": 0.0, "states_at_fermi_level_per_eV_per_atom": 0.28, "unenhanced_sommerfeld_coefficient_mJ_per_K2_per_mol_of_atoms": 0.65, "density_g_per_cm3": 8.67, "volume_Å3_per_atom": 13.88, "magnetic_order": "none", "dimensions_of_bonding": 3, "is_polar": true, "nearest_neighbours_Å": {"Cu–Zn": 2.48, "Pd–Zn": 2.53}, "neighbours": {"Pd": "9 Zn at 2.53 to 2.66 Å and 2 Cu at 2.96 and 3.01 Å", "Cu1": "7 Zn (1 at 2.48, 2 at 2.50 and 4 at 2.54 Å), 2 Cu at 2.69 Å and 2 Pd at 2.96 Å", "Cu2": "8 Zn (2 at 2.52, 4 at 2.56 and 2 at 2.57 Å), 2 Cu at 2.69 Å and 2 Pd at 3.01 Å", "Zn1": "1 Cu at 2.48 Å, 2 Pd at 2.53 Å and 6 Zn (4 at 2.65 and 2 at 2.69 Å)", "Zn2": "3 Cu (1 at 2.50 and 2 at 2.56 Å), 2 Pd at 2.62 Å and 6 Zn at 2.69 to 2.93 Å", "Zn3": "3 Pd (1 at 2.55 and 2 at 2.60 Å), 1 Cu at 2.57 Å and 7 Zn at 2.64 to 3.10 Å", "Zn4": "3 Cu (1 at 2.52 and 2 at 2.54 Å), 3 Pd (1 at 2.60 and 2 at 2.66 Å) and 3 Zn (1 at 2.64, 1 at 2.73 and 1 at 2.82 Å)"}, "lowest_mixture_of_other_formulas": [{"formula": "Cu5Zn8", "space_group": "I-43m", "share_of_atoms": 0.473, "formation_energy_eV_per_atom": -0.126, "structure_is_from": "the Materials Project"}, {"formula": "PdZn3", "space_group": "I4/mmm", "share_of_atoms": 0.327, "formation_energy_eV_per_atom": -0.376, "structure_is_from": "the Materials Project"}, {"formula": "PdZn", "space_group": "P4/mmm", "share_of_atoms": 0.2, "formation_energy_eV_per_atom": -0.596, "structure_is_from": "the Materials Project"}], "energy_above_that_mixture_meV_per_atom": 58}, "structure": {"cell": {"a": 4.155, "b": 10.843, "c": 6.779}, "sites": [["Pd", "4d", 0, 0.2224, 0], ["Cu", "2a", 0, 0, 0.2538], ["Cu", "2b", 0, 0.5, 0.0053], ["Zn", "2a", 0, 0, 0.8875], ["Zn", "4d", 0, 0.1348, 0.5536], ["Zn", "4d", 0, 0.357, 0.3078], ["Zn", "4d", 0, 0.37, 0.6968]], "relaxed_in": "r²SCAN", "before_relaxation": {"source": "a calculated one from the Alexandria database", "space_group": "Imm2", "cell": {"a": 4.171, "b": 11.356, "c": 6.734}, "sites": [["Pd", "4d", 0, 0.2133, 0], ["Cu", "2a", 0, 0, 0.2191], ["Cu", "2b", 0, 0.5, 0.0049], ["Zn", "2a", 0, 0, 0.8432], ["Zn", "4d", 0, 0.1402, 0.5122], ["Zn", "4d", 0, 0.3578, 0.2977], ["Zn", "4d", 0, 0.3667, 0.7017]]}}, "notes_on_the_results": {"notes": ["Started from a learned potential's guess instead, DFT relaxes the crystal into another form, which isn't clearly lower.", "No lower state came from starting with parallel spins."]}, "run_times": {"relaxation_and_ground_state": ["The learned potential PET-MAD, first guess at the structure, which DFT may not use (11 atoms): 11 s on 4 vCPUs (AMD EPYC).", "r²SCAN single point, 10 runs (11 atoms): from 15 s (72 k-points, spin-polarised) to 48 s (576 k-points) on 4 vCPUs, summing to 4.9 min.", "r²SCAN relaxation, 4 runs (11 atoms): from 21 s to 26 s (both of those: 288 k-points, 8 steps) on 16 vCPUs (AMD EPYC), summing to 90 s.", "r²SCAN relaxation (11 atoms, 96 k-points, 8 steps): 36 s on 4 vCPUs (Intel Xeon).", "r²SCAN single point with band energies (11 atoms, 300 k-points, bands at 233 k-points): 17 s on 16 vCPUs (AMD EPYC).", "Together these used 51 vCPU-minutes."]}}